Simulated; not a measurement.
{"material": "amorphous SiO₂/largely crystalline HfO₂ with an oxide layer of 50% Ga and 50% Zr", "family": "dipole layers between amorphous silica and largely crystalline hafnia", "design": {"dopant": "Zr", "codopant": "Ga", "share": 50}, "added_cations_1e14_per_cm2": {"Ga": 3.63, "Zr": 3.63}, "method": "Learned potentials made this structure. NEP89 quenched the two films, and PET-MAD relaxed them, and then, with every mass set to 25 u, melted the middle of the stack at 5000 K, held it at 3200 K for 4.5 ps, cooled it to 1400 K in 9 ps and then to 100 K, and relaxed it. r²SCAN at 500 eV (PAW, Γ point, dipole correction) then relaxed it for up to 12 steps, towards 0.12 eV/Å. Atoms tagged 0 stayed where the potentials put them, and those tagged 2 moved as one body. The undoped stacks' and crystalline oxides' values were calculated beforehand in the DFT code, with the same PAW files. A threshold shift is the vacuum step of a blank, which is the same stack with a layer of HfO₂, less this stack's.", "check_against_measurements": "This method missed its check: for six elements, differences between mean shifts were 0.32 V off, where 0.25 was allowed and predicting no change gives 0.44. That supports a large change's direction, and not its size. The other quantities are unchecked. No measured shift was compared for Ga. No measured shift was compared for Zr.", "limits": "There is no silicon channel, gate metal or fixed charge, and the layer was put at the interface by hand. The potentials have no explicit long-range electrostatics. PET-MAD's energies favour large dipoles more than r²SCAN's do, so it probably exaggerates differences between layers. The slab's free faces can set its gap. The melt's height is fixed by an assumed volume for each oxide, which the added thickness mostly repeats.", "note": "This is one small glass. Its step scatters from glass to glass by 0.6 to 1.2 V, depending on the layer, so only the mean of many is a prediction. A state's shares are as the DFT code divides it among the atoms, and another division would give other shares.", "zero_of_the_shifts": "The blank only adds HfO₂ to HfO₂, which should shift nothing, yet its vacuum step lies 0.26 ± 0.05 V from that of the stack with no layer, for an unknown cause. So the zero of these shifts is unsure by about that much, and those from the blank were mostly more negative than the measured ones.", "threshold_shift_of_all_cells_V": {"mean": 0.006, "standard_error": 0.062, "cells": 125, "mean_from_the_stack_with_no_layer": 0.278}, "r2SCAN": {"vacuum_step_hafnia_less_silica_eV": -1.18, "slab_gap_eV": 4.075, "highest_filled_state_shares": {"O": 0.95, "Si": 0.0, "Hf": 0.05, "Ga": 0.0, "Zr": 0.0}, "lowest_empty_state_shares": {"O": 0.44, "Si": 0.01, "Hf": 0.44, "Ga": 0.04, "Zr": 0.07}, "threshold_shift_V": 0.181, "largest_force_left_eV_per_angstrom": 0.342, "dopants": {"Ga": {"effective_coordination_number": 4.45, "oxygen_bond_angstrom": 1.906, "share_of_its_oxygens_on_Si": 0.28, "share_of_its_oxygens_on_Hf": 0.72}, "Zr": {"effective_coordination_number": 4.59, "oxygen_bond_angstrom": 2.046, "share_of_its_oxygens_on_Si": 0.41, "share_of_its_oxygens_on_Hf": 0.41}}, "Si_O_Si_bridges": 41, "oxygens_on_one_Si": 14, "O_O_bonds": 0}, "structure_from_the_learned_potentials": {"cell_angstrom": [10.5, 10.5, 29.0], "elements": "O O Si Si Si Si O Si O O O Si O O O O O O O O Si Si Si Si O O O O O O O Si O O O O O O Si O Si O O O Si Si Si Si O O Si Si Si O O O Si O O O O O O Si Si Si O O O O O O Hf O O O Hf O Hf O O Hf Hf O Hf O O O O Hf O Hf Hf O O O O O O O O O O O O O O O O Hf O O Hf Hf O Hf O O O O Hf Hf Hf O Hf Hf Hf Hf O O O O O O Hf O O O O Hf Hf O O Hf O Ga Zr Ga O O O O O O O O Zr O O O Zr O Zr O Ga Ga", "tags": "0100001111100111010100100100001000100110110110111110111110110001001100001121112222212221222111221122212121111112122221121212122112112221121121211111111111111111111111", "positions_angstrom": [[1.488, 1.186, 6.964], [3.336, 1.505, 9.594], [5.208, 3.607, 6.308], [2.001, 6.512, 8.529], [0.108, 1.765, 7.659], [2.524, 10.424, 6.738], [1.161, 6.705, 14.771], [8.327, 0.918, 11.551], [4.661, 4.363, 12.746], [2.31, 0.364, 20.208], [6.711, 3.895, 9.928], [10.142, 4.735, 7.958], [2.964, 9.984, 8.257], [8.621, 7.384, 10.208], [4.51, 10.008, 10.608], [9.043, 1.045, 12.967], [0.076, 7.246, 5.165], [8.169, 7.469, 12.767], [6.92, 10.474, 6.177], [5.811, 8.865, 12.866], [5.449, 0.636, 6.511], [6.545, 5.991, 6.45], [4.877, 5.573, 11.594], [3.738, 6.014, 6.173], [5.057, 3.62, 7.925], [2.257, 4.534, 13.706], [7.717, 6.801, 5.694], [5.443, 2.107, 5.831], [2.614, 6.814, 5.34], [1.752, 9.341, 5.806], [2.228, 7.173, 9.956], [5.653, 4.68, 8.988], [9.348, 0.839, 7.149], [1.266, 7.563, 7.533], [6.62, 8.782, 10.413], [9.539, 5.99, 7.138], [3.376, 6.123, 7.758], [2.283, 8.665, 12.146], [0.952, 5.594, 13.623], [9.103, 8.836, 6.28], [5.875, 9.716, 11.475], [0.585, 1.825, 9.228], [10.342, 3.314, 7.178], [8.562, 2.346, 10.807], [8.261, 3.863, 10.368], [9.23, 7.217, 6.094], [3.981, 1.178, 14.98], [7.06, 8.178, 13.762], [4.529, 5.121, 10.071], [9.123, 4.326, 9.113], [1.876, 1.85, 10.251], [4.172, 0.146, 9.136], [2.302, 7.186, 11.562], [10.177, 4.652, 13.831], [8.543, 5.021, 11.487], [1.09, 6.282, 12.158], [7.945, 6.532, 11.475], [7.96, 9.428, 8.374], [2.117, 3.293, 10.984], [8.904, 10.123, 10.698], [6.523, 4.466, 5.882], [3.907, 4.44, 5.745], [3.986, 0.092, 5.991], [8.13, 8.929, 9.893], [1.427, 7.761, 5.916], [8.323, 10.082, 6.947], [6.328, 6.241, 11.534], [3.738, 6.609, 12.038], [5.176, 6.732, 5.983], [1.083, 5.178, 8.569], [6.45, 5.825, 8.1], [5.37, 0.556, 8.13], [7.431, 1.931, 19.715], [2.256, 5.697, 20.172], [7.483, 4.372, 22.013], [3.363, 1.808, 13.554], [5.964, 9.737, 18.442], [0.158, 6.333, 17.89], [7.484, 8.153, 23.392], [0.488, 6.906, 21.811], [3.983, 4.378, 22.023], [5.734, 5.488, 22.296], [3.981, 8.156, 23.398], [8.096, 3.392, 18.561], [5.734, 0.244, 22.305], [0.483, 4.377, 22.022], [9.233, 1.607, 23.785], [5.466, 1.587, 15.428], [2.232, 1.612, 23.792], [3.983, 2.908, 23.416], [5.733, 1.609, 23.782], [0.727, 6.982, 19.708], [3.869, 1.446, 19.658], [0.745, 0.71, 17.993], [2.233, 9.304, 23.829], [2.233, 4.056, 23.835], [2.736, 2.852, 18.704], [7.86, 8.776, 18.846], [9.23, 4.052, 23.834], [0.486, 9.631, 22.012], [3.976, 1.659, 21.829], [5.746, 5.676, 20.178], [2.232, 6.862, 23.776], [8.99, 0.746, 20.065], [7.482, 1.654, 21.827], [5.792, 0.619, 20.161], [8.303, 1.819, 15.639], [9.122, 6.783, 15.647], [10.333, 3.806, 17.09], [1.419, 2.324, 17.012], [2.735, 4.132, 16.325], [3.971, 6.907, 21.812], [7.298, 6.937, 19.647], [0.485, 8.154, 23.397], [5.735, 9.3, 23.824], [2.233, 0.25, 22.31], [7.483, 9.627, 22.006], [7.329, 0.796, 17.959], [0.556, 9.806, 14.164], [3.982, 9.631, 22.012], [3.981, 6.904, 19.748], [0.483, 2.907, 23.417], [9.369, 10.143, 18.387], [9.234, 6.857, 23.764], [6.728, 2.633, 16.636], [9.233, 5.488, 22.296], [2.233, 5.494, 22.301], [4.062, 4.16, 17.835], [5.571, 8.189, 19.67], [5.736, 4.054, 23.835], [7.632, 6.04, 17.855], [3.81, 6.791, 15.088], [5.731, 6.86, 23.763], [0.485, 1.659, 21.83], [7.483, 2.905, 23.413], [2.461, 8.174, 19.555], [9.225, 5.884, 20.023], [9.232, 9.297, 23.822], [9.654, 9.486, 16.5], [9.562, 3.459, 15.269], [9.235, 0.244, 22.305], [5.499, 8.8, 16.795], [7.482, 6.901, 21.808], [3.923, 4.934, 14.872], [2.978, 1.445, 16.193], [7.484, 6.13, 15.97], [3.789, 8.532, 15.944], [3.04, 3.315, 12.495], [2.089, 8.732, 16.953], [4.056, 6.098, 17.964], [0.135, 8.846, 19.122], [3.7, 10.081, 14.564], [1.521, 0.844, 11.477], [6.706, 0.606, 11.687], [7.756, 4.269, 15.791], [6.458, 7.012, 14.743], [9.311, 0.17, 14.758], [5.45, 2.708, 18.5], [5.299, 4.192, 16.2], [3.994, 10.43, 18.344], [2.035, 10.332, 13.063], [7.81, 9.408, 14.463], [0.185, 7.652, 16.252], [0.362, 1.92, 15.303], [9.213, 4.928, 18.228], [1.966, 9.777, 18.652]]}, "structure_after_r2SCAN": {"cell_angstrom": [10.5, 10.5, 29.0], "elements": "O O Si Si Si Si O Si O O O Si O O O O O O O O Si Si Si Si O O O O O O O Si O O O O O O Si O Si O O O Si Si Si Si O O Si Si Si O O O Si O O O O O O Si Si Si O O O O O O Hf O O O Hf O Hf O O Hf Hf O Hf O O O O Hf O Hf Hf O O O O O O O O O O O O O O O O Hf O O Hf Hf O Hf O O O O Hf Hf Hf O Hf Hf Hf Hf O O O O O O Hf O O O O Hf Hf O O Hf O Ga Zr Ga O O O O O O O O Zr O O O Zr O Zr O Ga Ga", "tags": "0100001111100111010100100100001000100110110110111110111110110001001100001121112222212221222111221122212121111112122221121212122112112221121121211111111111111111111111", "positions_angstrom": [[1.488, 1.186, 6.964], [3.311, 1.506, 9.575], [5.208, 3.607, 6.308], [2.001, 6.512, 8.529], [0.108, 1.765, 7.659], [2.524, 10.424, 6.738], [1.171, 6.863, 14.672], [8.421, 0.986, 11.483], [4.545, 4.427, 12.703], [2.375, 1.127, 20.141], [6.701, 3.918, 9.942], [10.142, 4.735, 7.958], [2.964, 9.984, 8.257], [8.587, 7.427, 10.249], [4.537, 10.085, 10.618], [9.253, 1.078, 12.838], [0.076, 7.246, 5.165], [8.058, 7.575, 12.797], [6.92, 10.474, 6.177], [5.789, 9.078, 12.892], [5.449, 0.636, 6.511], [6.545, 5.991, 6.45], [4.802, 5.618, 11.56], [3.738, 6.014, 6.173], [5.057, 3.62, 7.925], [2.047, 4.639, 13.576], [7.717, 6.801, 5.694], [5.443, 2.107, 5.831], [2.614, 6.814, 5.34], [1.752, 9.341, 5.806], [2.245, 7.235, 9.926], [5.653, 4.68, 8.988], [9.348, 0.839, 7.149], [1.266, 7.563, 7.533], [6.642, 8.875, 10.456], [9.539, 5.99, 7.138], [3.376, 6.123, 7.758], [2.268, 8.754, 12.141], [0.801, 5.786, 13.528], [9.103, 8.836, 6.28], [5.907, 9.86, 11.478], [0.556, 1.796, 9.226], [10.342, 3.314, 7.178], [8.608, 2.437, 10.79], [8.253, 3.945, 10.38], [9.23, 7.217, 6.094], [3.855, 1.394, 14.896], [7.049, 8.447, 13.783], [4.506, 5.155, 10.038], [9.122, 4.398, 9.132], [1.854, 1.845, 10.238], [4.172, 0.146, 9.136], [2.235, 7.287, 11.529], [9.961, 4.961, 13.784], [8.451, 5.105, 11.513], [0.938, 6.457, 12.056], [7.853, 6.62, 11.509], [7.96, 9.428, 8.374], [2.047, 3.319, 10.916], [8.95, 10.178, 10.633], [6.523, 4.466, 5.882], [3.907, 4.44, 5.745], [3.986, 0.092, 5.991], [8.14, 8.97, 9.895], [1.427, 7.761, 5.916], [8.323, 10.082, 6.947], [6.232, 6.332, 11.554], [3.623, 6.611, 12.052], [5.176, 6.732, 5.983], [1.083, 5.178, 8.569], [6.45, 5.825, 8.1], [5.37, 0.556, 8.13], [7.556, 2.685, 19.657], [2.347, 6.431, 20.088], [7.528, 5.185, 21.952], [3.258, 1.836, 13.402], [6.017, 10.455, 18.396], [0.22, 6.955, 17.842], [7.528, 8.966, 23.331], [0.533, 7.719, 21.75], [4.028, 5.191, 21.962], [5.779, 6.302, 22.236], [4.026, 8.969, 23.337], [8.532, 4.218, 19.083], [5.778, 1.058, 22.244], [0.528, 5.19, 21.962], [9.278, 2.42, 23.724], [5.375, 1.796, 15.22], [2.277, 2.425, 23.732], [4.028, 3.721, 23.355], [5.778, 2.422, 23.722], [0.782, 7.704, 19.644], [3.913, 2.184, 19.599], [0.847, 1.311, 17.929], [2.278, 10.117, 23.768], [2.278, 4.87, 23.775], [2.832, 3.555, 18.545], [7.894, 9.493, 18.805], [9.274, 4.865, 23.773], [0.531, 10.444, 21.952], [4.02, 2.472, 21.769], [5.775, 6.424, 20.101], [2.277, 7.675, 23.715], [9.026, 1.406, 20.005], [7.527, 2.467, 21.766], [5.817, 1.401, 20.079], [8.124, 2.256, 15.326], [9.156, 7.259, 15.61], [10.315, 4.334, 17.033], [1.427, 2.95, 16.924], [2.587, 4.843, 16.269], [4.016, 7.72, 21.751], [7.372, 7.671, 19.603], [0.53, 8.967, 23.336], [5.78, 10.113, 23.763], [2.278, 1.063, 22.249], [7.528, 10.44, 21.945], [7.365, 1.572, 17.84], [0.534, 9.87, 14.342], [4.026, 10.444, 21.952], [4.049, 7.598, 19.684], [0.528, 3.72, 23.356], [9.472, 10.768, 18.375], [9.279, 7.67, 23.704], [6.486, 2.995, 16.357], [9.278, 6.301, 22.236], [2.278, 6.307, 22.24], [4.084, 4.871, 17.618], [5.602, 8.925, 19.609], [5.781, 4.867, 23.774], [7.714, 6.647, 17.888], [3.814, 7.264, 14.876], [5.776, 7.673, 23.702], [0.53, 2.472, 21.769], [7.528, 3.718, 23.352], [2.565, 8.903, 19.486], [9.305, 6.774, 20.035], [9.277, 10.11, 23.762], [9.64, 9.985, 16.52], [9.413, 3.871, 15.313], [9.28, 1.057, 22.245], [5.59, 9.493, 16.77], [7.526, 7.714, 21.748], [3.653, 5.394, 14.631], [2.937, 2.096, 16.003], [7.542, 6.587, 16.039], [3.887, 8.683, 16.193], [2.925, 3.385, 12.45], [2.073, 9.165, 16.91], [4.143, 6.906, 17.742], [0.192, 9.551, 19.201], [3.532, 10.284, 14.73], [1.499, 0.848, 11.475], [6.795, 0.717, 11.654], [7.656, 4.695, 15.969], [6.433, 7.424, 14.886], [9.268, 0.548, 14.755], [5.544, 3.476, 18.255], [5.074, 4.565, 15.844], [4.021, 11.153, 18.264], [1.991, 10.39, 13.108], [7.872, 9.696, 14.366], [0.264, 8.198, 15.972], [0.231, 2.344, 15.335], [9.369, 5.633, 18.279], [2.1, 10.47, 18.576]]}, "run_times": ["melt and quench of 2 cells with the learned potential PET-MAD, 64 runs (166 atoms): 2,154 to 4,766 s each on 4 vCPUs (AMD EPYC, Intel Xeon).", "r²SCAN relaxation, 128 runs (166 atoms): 99 to 749 s each on 16 vCPUs (AMD EPYC, Intel Xeon).", "HSE06 single point, 4 runs (166 atoms): 464 to 892 s each on 16 vCPUs (AMD EPYC, Intel Xeon)."]}